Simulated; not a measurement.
{"formula": "PbO2", "space_group": "I4/m", "property": "electric field gradients and quadrupole couplings", "method": {"name": "r²SCAN", "program": "dft", "known_error": "In our tests on 74 crystals, 83 quadrupole couplings of various elements lay typically 10% from the measured ones, and within 25% four times in five, though small ones can be far off."}, "notes": ["The gradients are for atoms at rest. Vzz is the tensor's principal value of largest size. A coupling is the size of eQVzz/h, for the isotope's tabulated quadrupole moment Q (Stone, IAEA, INDC(NDS)-0833, 2021). A site's number counts its element's sites in the structure's order.", "Spin–orbit coupling is left out, which can move the gradients at and beside Pb. In our tests it moved some heavy elements' by next to nothing, and Bi's in Bi₂Se₃ by over half.", "We haven't compared a gradient at Pb with measurement, so the known error doesn't cover it."], "caution": "The crystal's structure or ground state is in some doubt; see the notes after the results.", "values": {"sites": {"Pb": {"Vzz_1e21_V_per_m2": 16.4, "asymmetry": 0.5}, "O1": {"Vzz_1e21_V_per_m2": -12.9, "asymmetry": 0.11, "Vzz_axis": "at right angles to c", "isotope": "17O", "quadrupole_coupling_size_MHz": 7.99, "highest_NQR_line_MHz": 2.39}, "O2": {"Vzz_1e21_V_per_m2": -6.81, "asymmetry": 0.04, "Vzz_axis": "at right angles to c", "isotope": "17O", "quadrupole_coupling_size_MHz": 4.21, "highest_NQR_line_MHz": 1.26}}}, "structure": {"cell": {"a": 11.205, "c": 3.379}, "sites": [["Pb", "8h", 0.1509, 0.3351, 0], ["O", "8h", 0.0413, 0.6596, 0], ["O", "8h", 0.2893, 0.6559, 0]], "relaxed_in": "r²SCAN", "starting_structure": "a calculated one from the Alexandria database"}, "ground_state": {"method": "r²SCAN", "program": "dft", "energy_above_hull_meV_per_atom": 76, "magnetic_order": "none"}, "notes_on_the_results": {"notes": ["By Löwdin's projections, O1's p orbital along the axis of Vzz holds 1.88 electrons, and the two across it 1.55 each on average; O2's p orbital along the axis of Vzz holds 1.76 electrons, and the two across it 1.57 each on average. These counts move charge from anions to cations, so they compare only between sites with like neighbours, and to about 0.03 electron. In our tests such counts followed large changes of a gradient, but not always those of about 10%.", "The remaining notes are on the crystal's structure and ground state.", "The crystal lies 76 meV per atom above another structure of this formula, a measured one (COD 9014175) in space group P4_2/mnm.", "At its size, the gap in r²SCAN is typically 20 to 40% too narrow, by our tests, and can be under half the real one."]}, "run_times": {"this_property": ["r²SCAN single point with electric field gradients (12 atoms, 192 k-points): 10 s on 4 vCPUs (AMD EPYC).", "r²SCAN single point (12 atoms, 192 k-points): 14 s on 4 vCPUs (AMD EPYC).", "Together these used 96 vCPU-seconds."]}}